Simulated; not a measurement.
{"formula": "IrBi4Br2", "space_group": "C2/m", "property": "plasma frequency and Fermi velocity", "method": {"name": "r²SCAN+rVV10", "program": "The DFT code and BoltzTraP2 26.3.1", "known_error": "In our tests on 28 metals, its plasma frequencies missed the measured ones by 13% in the median and were mostly too high, most of all in the magnets Fe and FeSn, at 1.7 and 2.6 times the measured."}, "notes": ["BoltzTraP2 interpolated the bands from 368 irreducible k-points. The sums over the Fermi surface are at 300 K, without spin–orbit coupling. The plasma frequency is Drude's, unscreened. All electrons are taken to have one mean free path λ, which isn't calculated. Correlations that make electrons heavier are left out.", "The remaining notes are on the crystal's structure and ground state.", "The ground state's two gaps alone don't show whether spin–orbit coupling has inverted the bands."], "caution": "Some of these results are doubtful; see the notes after them.", "values": {"plasma_frequency_eV": 0.35, "rms_fermi_velocity_1e5_m_per_s": 1.73, "resistivity_times_mean_free_path_1e-16_ohm_m2": 744, "lowest_plasma_frequency_eV": 0.26, "highest_plasma_frequency_eV": 0.45, "resistivity_times_mean_free_path_along_best_axis_1e-16_ohm_m2": 499, "resistivity_times_mean_free_path_along_worst_axis_1e-16_ohm_m2": null}, "structure": {"cell": {"a": 16.258, "b": 6.635, "c": 9.915, "beta": 124.6}, "sites": [["Ir", "4g", 0, 0.2114, 0], ["Bi", "4i", 0.082, 0, 0.2919], ["Bi", "4i", 0.1638, 0, 0.0479], ["Bi", "4i", 0.3408, 0, 0.81], ["Bi", "4i", 0.4443, 0, 0.1625], ["Br", "4i", 0.1011, 0, 0.7062], ["Br", "4i", 0.3033, 0, 0.4142]], "relaxed_in": "r²SCAN+rVV10", "starting_structure": "a calculated one, made by putting other elements into a structure from the Materials Project or the Crystallography Open Database and relaxing it with the learned potential PET-OMat"}, "ground_state": {"method": "r²SCAN+rVV10", "program": "dft", "energy_above_hull_meV_per_atom": 56, "magnetic_order": "none"}, "notes_on_the_results": {"notes": ["The plasma frequency is 0.45 eV along b, 0.32 at 10° from the normal to the bc plane and 0.26 at 10° from c, with a root mean square of 0.35. On their own k-mesh, these sums have 0.050 states per eV and atom at the Fermi level.", "The resistivity times λ is 499 × 10⁻¹⁶ Ω m² along b, 821 at 5° from the normal to the bc plane and 1200 at 5° from c, with a harmonic mean of 744. A product of over 999 isn't given as a value, since it is only rough, and the k-mesh's noise can make it far too low.", "In this method it has few carriers, whose number rests on a slight overlap of the bands, so these figures are only rough.", "The remaining notes are on the crystal's structure and ground state.", "The crystal's relaxation moved far from the starting structure.", "The ground state's bands, in r²SCAN+rVV10, touch or overlap only slightly, and that functional can close a real gap."]}, "run_times": {"this_property": ["r²SCAN+rVV10 single point with band energies, 5 runs (14 atoms, 96 k-points): from 20 s (bands at 320 k-points) to 60 s (bands at 368 k-points) on 16 vCPUs, summing to 2.8 min.", "BoltzTraP2, band interpolation and Boltzmann transport, 3 runs (14 atoms, 3 bands): from 2 s (57 irreducible k-points) to 2 s (368 irreducible k-points) on 4 vCPUs (AMD EPYC), summing to 6 s.", "Together these used 44 vCPU-minutes."]}}